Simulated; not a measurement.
{"formula": "Ni4Rh7Ir", "space_group": "P-1", "property": "orbital make-up of the electronic states", "method": {"name": "r²SCAN, with Löwdin's projections of the states", "program": "our DFT code", "known_error": "In our tests on 61 crystals, our DFT code and VASP agreed within 0.05 eV on a centre and 1 point on a share nine times in ten, but another choice of orbitals often changes a share by 10 to 60% of itself, and typically moves a centre by 0.1 eV, or by 0.3 for an early metal's d and 0.7 for a metal's p."}, "notes": ["Our DFT code projects the states on free atoms' orbitals, made orthogonal by Löwdin's method, and our own script averages over energy, so counts and shares are approximate.", "A shell's centre is the mean energy of the middle 80% of its filled states, over all its element's atoms, and its marks are the means around their 10% and 90% points. Its count includes its share of the bonds, so a formally empty shell has one too.", "Energies are from the Fermi level, and states are counted down to −12 eV. A shell may have gaps between its marks, so its centre is a mean and needn't be a level. Weight in a distant band can pull a mark far out, and the centre too.", "Densities of states are of both spins, and are converged to about 5%, except beside narrow peaks and in dips. Those at the Fermi level are averaged over about 0.1 eV, so beside a steep edge they take in its tail.", "The rest of the states lies in shells that aren't named, such as most elements' outer s, or in no orbital, as between the atoms. Most metals' empty p shells aren't projected on, so their neighbours' counts and shares take in part of that weight.", "These states are calculated without spin–orbit coupling, which would split Ir 5d.", "The remaining notes are on the crystal's structure and ground state.", "r²SCAN can give a metal moments that are too large, or that the real one lacks, and can choose the wrong order."], "values": {"filled_shells": {"Ni 3d": {"electrons_per_atom": 8.7, "centre_eV": -2.12, "lower_mark_eV": -4.2, "upper_mark_eV": -0.6}, "Rh 4d": {"electrons_per_atom": 8.2, "centre_eV": -3.09, "lower_mark_eV": -5.5, "upper_mark_eV": -0.6}, "Ir 5d": {"electrons_per_atom": 7.8, "centre_eV": -3.65, "lower_mark_eV": -5.9, "upper_mark_eV": -0.7}}, "states_at_the_fermi_level_per_eV_per_atom": 1.21, "mean_states_per_eV_per_atom_in_ranges_from_the_fermi_level": {"−1.5 to 0 eV": 1.55, "−0.3 to 0 eV": 1.32, "0 to 0.3 eV": 1.16, "0 to 1.5 eV": 0.89}, "shares_at_the_fermi_level_percent": {"Rh 4d": 56, "Ni 3d": 31, "Ir 5d": 8, "the rest": 5}, "states_at_the_fermi_level_per_eV_per_atom_of_its_element": {"Ni 3d": 1.14, "Rh 4d": 1.16, "Ir 5d": 1.12}}, "structure": {"cell": {"a": 4.585, "b": 5.265, "c": 6.934, "alpha": 100.75, "beta": 109.03, "gamma": 89.95}, "sites": [["Ni", "2i", 0.1646, 0.9158, 0.6631], ["Ni", "2i", 0.3323, 0.3321, 0.3339], ["Rh", "1a", 0, 0, 0], ["Rh", "2i", 0.1651, 0.4164, 0.662], ["Rh", "2i", 0.3341, 0.8354, 0.3392], ["Rh", "2i", 0.4985, 0.7508, 0.9961], ["Ir", "1c", 0, 0.5, 0]], "relaxed_in": "r²SCAN", "starting_structure": "a calculated one from the Alexandria database"}, "ground_state": {"method": "r²SCAN", "program": "our DFT code", "energy_above_hull_meV_per_atom": 46, "magnetic_order": "ferromagnetic"}, "notes_on_the_results": {"notes": ["Within 1.5 eV of the Fermi level the density of states, per eV and atom and averaged over about 0.1 eV, is highest (1.85) at the lower end of that range. Within 1.5 eV of the Fermi level it is lowest (0.28) at the upper end of that range."]}, "run_times": {"this_property": ["Our DFT code, r²SCAN single point with density of states (12 atoms, 336 k-points, 1,950-point k-mesh for the density of states, spin-polarised): 5.3 min on 16 vCPUs (Intel Xeon)."]}}